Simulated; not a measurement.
{"formula": "Sn3GeO5", "space_group": "P2_1", "property": "second-order optical susceptibility", "method": {"name": "r²SCAN perturbation theory to third order, for the electrons at low frequency with the ions held", "program": "The DFT code, with our own scripts for the figures over directions", "known_error": "In our tests on 17 crystals with gaps over 1.5 eV in r²SCAN, a main entry was typically 15% from the one measured with infrared light and at worst 3 times it, in NaNO₂, and small entries were far rougher."}, "notes": ["The response has local fields but no excitons, and keeps r²SCAN's own gap, which is about 1.9 eV on its k-mesh, though a mesh can miss the band edges.", "d is half of χ⁽²⁾, in Voigt's notation with x along a, y along b and z normal to both. Symmetry, and Kleinman's at low frequency, gives the entries that aren't listed, and all change sign in the inverted crystal.", "A powder's d is Kurtz and Perry's root mean square over orientations, which ignores phase matching. The largest d is a size, without its sign.", "Where a cation has a lone pair, as Pb, Bi and Sn can, r²SCAN can greatly overstate the polar distortion, as it did in PbTiO₃ and Sn₂P₂S₆.", "The values leave out spin–orbit coupling.", "The remaining notes are on the crystal's structure and ground state.", "The gap in r²SCAN is typically 20 to 30% too narrow, by our tests."], "values": {"powder_d_pm_per_V": 2.27, "largest_d_with_pump_and_harmonic_polarised_alike_pm_per_V": 3.16, "light_polarised_for_that_d": "at θ = 58° from z and φ = 40° from x", "d_pm_per_V": {"d14": 2.57, "d22": -1.17, "d16": 0.8, "d23": -0.22}, "refractive_indices_for_light_polarised": {"at θ = 35° from z and φ = 180° from x": 2.308, "along b": 2.343, "at θ = 55° from z and φ = 0° from x": 2.385}, "miller_ratio_pm_per_V": 0.025}, "structure": {"cell": {"a": 5.392, "b": 10.031, "c": 5.498, "beta": 93.49}, "sites": [["Sn", "2a", 0.0002, 0, 0.0042], ["Sn", "2a", 0.0592, 0.7475, 0.5074], ["Sn", "2a", 0.4724, 0.2474, 0.0554], ["Ge", "2a", 0.4535, 0.0237, 0.5594], ["O", "2a", 0.1711, 0.6674, 0.8574], ["O", "2a", 0.2388, 0.5762, 0.3614], ["O", "2a", 0.2818, 0.0888, 0.799], ["O", "2a", 0.3212, 0.094, 0.2869], ["O", "2a", 0.4235, 0.8492, 0.5583]], "relaxed_in": "r²SCAN", "starting_structure": "a calculated one from the Open Quantum Materials Database"}, "ground_state": {"method": "r²SCAN", "program": "dft", "energy_above_hull_meV_per_atom": 90, "magnetic_order": "none"}, "notes_on_the_results": {"notes": ["Miller's ratio is the powder's d over the cube of the mean linear susceptibility. The run bounds its own numerical error at 0.02 pm/V in an entry of d."]}, "run_times": {"this_property": ["r²SCAN DFPT Raman tensors and χ⁽²⁾ with their ground state (18 atoms, 75 k-points, further k-points of its own for the field's response): 5.4 min on 16 vCPUs (AMD EPYC)."]}}